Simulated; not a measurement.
{"material": "amorphous Zn₆₅In₂₅Ga₁₀ oxide", "nominal_atomic_percent": {"Ga": 4.6, "In": 11.49, "O": 54.02, "Zn": 29.89}, "how_its_cells_were_made": "The learned potential PET-MAD-S 1.6 cooled 6 melts of about 100 atoms (starting temperature 2800 to 3200 K) at 63 to 570 K/ps, with its pressure corrected to DFT's, to 45% of their starting temperature, and then to 300 K in a few ps. VASP, in r²SCAN+rVV10 without spin, then relaxed each glass's atoms and volume at 0 K. Springs kept the hot anions from pairing. So fast a quench leaves more disorder than a real glass has, and the composition may really crystallise or unmix.", "cell": "Number 3 of 6. One cell's values scatter about the glass's.", "atoms_in_the_cell": {"Ga": 5, "In": 11, "O": 53, "Zn": 29}, "structure": {"method": "A learned potential's quench, last relaxed in r²SCAN+rVV10 by our DFT code.", "cubic_cell_side_angstrom": 10.622, "positions_angstrom": {"Ga": [[0.58, 5.31, 0.34], [10.46, 8.64, 8.24], [3.5, 10.05, 5.66], [5.49, 5.54, 7.46], [4.55, 6.15, 10.35]], "In": [[6.59, 6.7, 2.07], [5.92, 4.18, 4.15], [8.19, 1.7, 4.01], [3.9, 0.41, 0.15], [4.02, 8.67, 2.5], [2.96, 3.78, 6.05], [5.77, 1.69, 6.25], [2.13, 0.56, 7.97], [5.45, 3.21, 1.07], [7.18, 9.99, 0.94], [1.9, 8.48, 0.05]], "O": [[4.43, 2.67, 4.84], [5.01, 5.06, 2.4], [4.23, 4.38, 10.44], [0.03, 2.3, 10.49], [2.61, 1.84, 9.56], [4.16, 8.41, 6.21], [5.89, 9.42, 9.63], [9.61, 0.71, 5.42], [6.37, 2.46, 2.82], [1.34, 1.69, 3.6], [0.01, 5.9, 3.99], [9.27, 2.76, 8.15], [2.38, 4.24, 4.09], [7.22, 0.78, 7.38], [7.91, 7.84, 5.03], [7.45, 3.59, 0.43], [4.53, 3.81, 7.4], [8.22, 0.59, 10.27], [3.64, 10.34, 3.87], [10.3, 8.04, 6.5], [6.46, 7.31, 7.42], [3.65, 7.34, 0.78], [10.6, 10.51, 8.3], [9.15, 5.51, 6.31], [4.17, 6.56, 8.55], [3.09, 9.7, 9.24], [9.33, 5.43, 0.37], [9.49, 3.11, 3.18], [1.26, 4.77, 9.35], [1.49, 2.5, 6.94], [2.57, 9.89, 1.42], [1.52, 4.36, 1.61], [8.91, 7.84, 8.97], [6.96, 4.73, 8.21], [8.11, 8.15, 1.48], [5.36, 1.75, 10.02], [1.69, 10.32, 6.04], [4.11, 0.59, 6.97], [8.28, 10.56, 2.74], [6.38, 6.51, 10.59], [7.24, 3.11, 5.48], [5.14, 5.72, 5.55], [10.52, 9.38, 0.41], [2.87, 7.15, 3.5], [3.58, 2.12, 1.58], [5.29, 10.29, 1.65], [6.48, 0.39, 4.68], [0.74, 7.0, 1.1], [0.46, 9.12, 3.51], [5.79, 8.07, 3.42], [7.58, 5.3, 3.19], [1.19, 7.65, 8.92], [2.14, 5.76, 6.46]], "Zn": [[0.54, 3.97, 3.41], [3.35, 6.79, 5.33], [0.77, 1.53, 5.4], [6.56, 0.58, 9.07], [2.22, 6.12, 8.36], [9.11, 0.96, 7.31], [5.95, 7.61, 5.45], [1.87, 2.71, 0.59], [3.08, 5.37, 2.54], [8.39, 7.21, 6.93], [3.08, 2.5, 3.39], [10.24, 0.44, 10.24], [7.35, 9.39, 4.08], [0.33, 6.15, 5.95], [0.51, 3.15, 8.62], [10.54, 9.54, 5.33], [8.61, 4.15, 1.89], [0.94, 7.26, 3.05], [4.12, 3.01, 9.06], [4.47, 8.64, 8.25], [9.75, 9.47, 2.19], [8.25, 3.93, 6.96], [9.51, 7.51, 0.25], [8.65, 2.52, 10.03], [7.72, 5.14, 9.87], [8.76, 6.14, 4.43], [1.74, 10.57, 3.03], [5.24, 0.86, 3.25], [6.99, 7.93, 9.22]]}}, "density": {"method": "The volume that VASP's r²SCAN+rVV10 gave after the learned potential's quench.", "known_error": "It was 4% from the measured density (root mean square) in 45 oxide glasses and dense films.", "g_per_cm3": 6.03}, "thermal_conductivity": {"method": "Calculated by the harmonic theory of Allen and Feldman, in r²SCAN+rVV10 without spin, by our plane-wave PAW DFT code. That relaxed the cell's atoms again at its volume, to 0.003 eV/Å, and found its force constants by perturbation theory, at 500 eV and Γ. They were interpolated to 4×4×4 wavevectors, with the long-ranged forces of the Born charges. A mode's diffusivity sums its couplings to the others by the heat flux, and we gave that sum's delta function a Gaussian's standard deviation of 0.97 meV, which is four spacings of the lower half of the modes. The modes have Bose–Einstein statistics, and the structure is frozen at every temperature. Anharmonicity, the long free paths of sound waves, any electrons' heat and a film's interfaces are left out.", "known_error": "It usually reads low, and it failed its check on films. For about 55 bulk oxide glasses at room temperature, it gave a median 0.8 of the measured value, and 0.65 to 1.1 for eight in ten. About a quarter of those were measured as diffusivities, which we multiplied by our own heat capacities. For 19 oxide and nitride films the median was 0.8 too, but that range was 0.5 to 1.6, and it predicted the changes between one laboratory's films no better than assuming none. In–Zn and In–Ga–Zn oxides read 0.45 to 0.75, and no oxide of Hf or Zr could be checked. Other temperatures are nearly unchecked, and the cold values can be much lower still, as Si₃N₄'s was at 100 K.", "at_300_k_w_per_m_k": 0.816, "along_x_y_and_z_at_300_k_w_per_m_k": [0.856, 0.766, 0.826], "by_temperature_w_per_m_k": {"100 K": 0.491, "150 K": 0.628, "200 K": 0.717, "250 K": 0.776, "300 K": 0.816, "400 K": 0.864, "500 K": 0.889, "600 K": 0.904}}, "dielectric_response": {"method": "Perturbation theory in r²SCAN+rVV10 by our DFT code, on a shifted 2×2×2 mesh, with the ions' part from the harmonic modes at Γ. One soft mode can dominate that part in a cell.", "known_error": "These weren't themselves checked against measurements. In 356 oxide cells both constants were a median 2% above those of a method in VASP, whose static constant erred by about 25% against measured oxides. That one was 1.6 to 1.8 times too high for five of nine films with much La or Zr, and only 0.4 to 0.6 of the four highest measured constants, those of Nb₂O₅, SrTa₂O₆, LaLuO₃ and a bismuth borate.", "electronic_dielectric_constant": 4.29, "static_dielectric_constant": 12.5, "mean_born_charges_e": {"Ga": 2.86, "In": 3.22, "O": -2.1, "Zn": 2.12}}, "notes_on_the_results": {"remarks": ["1 of the 6 melts showed Bragg peaks at first, and ended amorphous only when cooled again, faster."]}, "run_times": ["r²SCAN+rVV10 relaxation, perturbation theory with a field and Allen–Feldman sums in our DFT code (98 atoms): 573 s on 16 vCPUs (AMD EPYC)."]}